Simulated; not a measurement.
{"formula": "HgCdTe2", "space_group": "P3m1", "property": "point defect", "of": {"defect": "Te on Cd's site"}, "method": {"name": "HSE06 supercell at one k-point, with the atoms held where r²SCAN+rVV10 left them after a search in PBEsol, and corrected for its size", "program": "VASP 6.6.1, with our DFT code for the band gap and the permittivities, and pydefect 0.10.1 for the correction", "known_error": "This sort of defect wasn't checked systematically, but donors' levels deeper than 0.1 eV were 0.3 eV from measured ones on average, and anion vacancies' 0.5 eV."}, "notes": ["Only the nearest neighbours are listed, so longer bonds may be left out.", "The remaining notes are on the crystal's structure and ground state.", "With spin–orbit coupling a gap in r²SCAN+rVV10 is usually too narrow, so it needn't be nearer the real one than the gap without."], "caution": "Some of these results are doubtful; see the notes after them.", "structure": {"cell": {"a": 4.606, "c": 7.556}, "sites": [["Hg", "1a", 0, 0, 0], ["Cd", "1b", "1/3", "2/3", 0.4985], ["Te", "1a", 0, 0, 0.3747], ["Te", "1b", "1/3", "2/3", 0.8731]], "relaxed_in": "r²SCAN+rVV10", "starting_structure": "a calculated one from the Open Quantum Materials Database"}, "values": {"host_band_gap_eV": 0.61, "stable_charges": [2, 1, 0], "further_charges_may_be_stable": true, "transition_levels": [{"charges": "+2/+1", "above_valence_band_eV": 0.08, "below_conduction_band_eV": 0.53}, {"charges": "+1/0", "above_valence_band_eV": 0.2, "below_conduction_band_eV": 0.41}]}, "ground_state": {"method": "r²SCAN+rVV10", "program": "our DFT code", "energy_above_hull_meV_per_atom": 9, "magnetic_order": "none"}, "notes_on_the_results": {"notes": ["Charges from +4 to 0 were calculated, in a supercell of 48 atoms whose images lie 11.9 Å apart. There, at one mean-value k-point, away from Γ, VASP relaxed 19 defect structures with PBEsol, and then, with r²SCAN+rVV10, the best at each charge that the defect held. A relaxation stops, often at its first step in the second functional, once it is predicted to gain under 4 meV more in the first or 8 meV in the second, and that gain is counted. One that runs out of steps may have up to 50 meV left. The size correction (after Kumagai and Oba) uses a static permittivity of 14.0 to 14.4 by axis, from our DFT code's perturbation theory with r²SCAN. That functional gives this crystal a direct gap of only 0.24 eV, so the permittivity is a rough one, from a coarse k-mesh that avoids the points of high symmetry.", "VASP then ran HSE06 on three of the defect's structures and on the perfect cell, with the atoms held. Those are the states that were stable in r²SCAN or might become so, and the hybrid hasn't tested any other charge. The valence-band top is the perfect cell's highest level, moved by r²SCAN's step from its k-point to the true top, and the gap of 0.6 eV is HSE06's by our DFT code. Spin–orbit coupling is left out, and may narrow that gap by up to a few tenths of an eV.", "As the Fermi level rises through the gap, the defect's charge goes from +2 to +1, then 0. (+2/+1) lies 0.08 eV above the valence-band top and 0.53 eV below the conduction-band bottom. (+1/0) lies 0.20 eV above the valence-band top and 0.41 eV below the conduction-band bottom. No negative state was found to be stable in the gap.", "Counting from the valence-band top, the study from r²SCAN+rVV10's energies, in the same gap, has (+1/0) at 0.18 eV.", "At a charge of +2, it has 4 Te at 2.94 to 2.99 Å, where Cd had 4 Te at 2.82 Å. At a charge of +1, with one unpaired electron and 83% of the atoms' spin on two Te, it has 4 Te at 2.93 to 3.37 Å, where Cd had 4 Te at 2.82 Å, and lies 0.7 Å off the site. At a charge of 0, it has 3 Te at 2.93 to 2.96 Å, where Cd had 4 Te at 2.82 Å (of which 1 Te is now 3.70 Å away), and lies 1.1 Å off the site.", "No run was made at a negative charge, since the search stops where PBEsol shows no level of the defect's own for more electrons, so such a state isn't ruled out. That near the valence-band top, and at so high a charge, (+2/+1) may not lie in the gap at all, given the error of the correction for the cell's size. Not every starting structure settled in the search for a distortion that traps an electron at a charge of +2, so a lower state at a charge of +1 may have been missed.", "The charge +1 is stable by only 0.06 eV, which is within this method's error, so it may not be stable at all.", "Another form of this crystal is 5 meV per atom lower, so this one may be unstable to a distortion that this supercell can't hold.", "The remaining notes are on the crystal's structure and ground state.", "In r²SCAN+rVV10, a gap as narrow as this crystal's is often half the real one, or less."]}, "run_times": {"this_property": ["Our DFT code, r²SCAN single point, 2 runs (4 atoms): 4 s (75 k-points) and 8 s (320 k-points) on 4 vCPUs (AMD EPYC).", "Our DFT code, r²SCAN single point with band energies, 4 runs (4 atoms, 196 k-points): from 7 s (bands at 7 k-points) to 11 s (bands at 117 k-points) on 4 vCPUs (AMD EPYC), summing to 35 s.", "Our DFT code, HSE06 single point (4 atoms, 144 k-points): 26 s on 16 vCPUs (AMD EPYC).", "Our DFT code, HSE06 single point with band energies (4 atoms, 144 k-points, bands at 4 k-points): 45 s on 16 vCPUs (AMD EPYC).", "Our DFT code, r²SCAN DFPT permittivity and Born charges with their ground state (4 atoms, 75 k-points): 2.5 min on 4 vCPUs (AMD EPYC).", "Our DFT code, r²SCAN DFPT Γ-point phonons with their ground state (4 atoms, 75 k-points): 6.7 min on 4 vCPUs (AMD EPYC).", "pydefect, finite-size charge corrections, 25 runs: 2 to 3 s each on 4 vCPUs, summing to 58 s.", "Its runs, timed or not, include those on the perfect crystal, and the semilocal search for the defect's structures."]}}